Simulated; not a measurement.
{"formula": "KNaMg2Sb2", "space_group": "P4mm", "property": "Mössbauer parameters", "of": {"nucleus": "121Sb"}, "method": {"name": "r²SCAN+rVV10", "program": "dft", "known_error": "In our tests its isomer shifts missed 16 measured ones by 0.5 mm/s on average, and its quadrupole couplings missed 83 measured ones of various elements, three of them Sb's, by 10% in the median."}, "notes": ["The parameters are for atoms at rest. Velocities are for the γ ray of 37.13 keV. The coupling is eQVzz, for the ground level's tabulated quadrupole moment Q of −543 mb (Stone, IAEA, INDC(NDS)-0833, 2021). A site's number counts its element's sites in the structure's order.", "The isomer shift is against InSb, from the density at the nucleus by a straight line that is fitted to the measured shifts of 16 sites. In our tests that line put InSb itself at +0.47 mm/s, and not at zero. How well it ranks similar crystals hasn't been tested.", "Spin–orbit coupling is left out, which can move the gradients at and beside Sb. In our tests it moved some heavy elements' by next to nothing, and Bi's in Bi₂Se₃ by over half.", "The remaining notes are on the crystal's structure and ground state.", "The gap in r²SCAN+rVV10 is typically 20 to 30% too narrow, by our tests.", "With spin–orbit coupling a gap in r²SCAN+rVV10 is usually too narrow, so it needn't be nearer the real one than the gap without."], "values": {"sites": {"Sb1": {"isomer_shift_mm_per_s": 1.09, "quadrupole_coupling_mm_per_s": 0.97, "Vzz_1e21_V_per_m2": -2.22, "asymmetry": 0, "Vzz_axis": "along c"}, "Sb2": {"isomer_shift_mm_per_s": 1.24, "quadrupole_coupling_mm_per_s": -2.33, "Vzz_1e21_V_per_m2": 5.32, "asymmetry": 0, "Vzz_axis": "along c"}}, "mean_isomer_shift_mm_per_s": 1.17}, "structure": {"cell": {"a": 4.72, "c": 7.927}, "sites": [["K", "1a", 0, 0, 0], ["Na", "1b", 0.5, 0.5, 0.2912], ["Mg", "2c", 0.5, 0, 0.6414], ["Sb", "1a", 0, 0, 0.4299], ["Sb", "1b", 0.5, 0.5, 0.8536]], "relaxed_in": "r²SCAN+rVV10", "starting_structure": "a calculated one from the Open Quantum Materials Database"}, "ground_state": {"method": "r²SCAN+rVV10", "program": "dft", "energy_above_hull_meV_per_atom": 14, "magnetic_order": "none"}, "notes_on_the_results": {"notes": ["By Löwdin's projections, Sb1's valence shell holds 1.78 s and 4.88 p electrons, of which the p orbital along the axis of Vzz holds 1.64 electrons, and the two across it 1.62 each on average; Sb2's valence shell holds 1.77 s and 4.89 p electrons, of which the p orbital along the axis of Vzz holds 1.62 electrons, and the two across it 1.63 each on average. These counts move charge from anions to cations, so they compare only between sites with like neighbours, and to about 0.03 electron. In our tests an imbalance of under 0.2 electron followed the gradient poorly. In a few test crystals an s electron was worth about −19 mm/s of shift, and a p electron +1."]}, "run_times": {"this_property": ["r²SCAN+rVV10 single point with electric field gradients (6 atoms, 216 k-points): 7 s on 4 vCPUs (AMD EPYC).", "r²SCAN+rVV10 single point (6 atoms, 216 k-points): 8 s on 4 vCPUs (AMD EPYC).", "Together these used 60 vCPU-seconds."]}}